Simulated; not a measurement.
{"material": "amorphous SiO₂/largely crystalline HfO₂ with an oxide layer of 50% Mg and 50% Ti", "family": "dipole layers between amorphous silica and largely crystalline hafnia", "design": {"dopant": "Mg", "codopant": "Ti", "share": 50}, "added_cations_1e14_per_cm2": {"Mg": 3.63, "Ti": 3.63}, "method": "Learned potentials made this structure. NEP89 quenched the two films, and PET-MAD relaxed them, and then, with every mass set to 25 u, melted the middle of the stack at 5000 K, held it at 3200 K for 4.5 ps, cooled it to 1400 K in 9 ps and then to 100 K, and relaxed it. r²SCAN at 500 eV (PAW, Γ point, dipole correction) then relaxed it for up to 12 steps, towards 0.12 eV/Å. Atoms tagged 0 stayed where the potentials put them, and those tagged 2 moved as one body. The undoped stacks' and crystalline oxides' values were calculated beforehand in the DFT code, with the same PAW files. A threshold shift is the vacuum step of a blank, which is the same stack with a layer of HfO₂, less this stack's.", "check_against_measurements": "This method missed its check: for six elements, differences between mean shifts were 0.32 V off, where 0.25 was allowed and predicting no change gives 0.44. That supports a large change's direction, and not its size. The other quantities are unchecked. Measured with Ti alone, in other stacks: about +0.25 V for 1 nm of its oxide (Maeng et al., Applied Physics Letters 96, 082905, 2010).", "limits": "There is no silicon channel, gate metal or fixed charge, and the layer was put at the interface by hand. The potentials have no explicit long-range electrostatics. PET-MAD's energies favour large dipoles more than r²SCAN's do, so it probably exaggerates differences between layers. The slab's free faces can set its gap. The melt's height is fixed by an assumed volume for each oxide, which the added thickness mostly repeats.", "note": "This is one small glass. Its step scatters from glass to glass by 0.6 to 1.2 V, depending on the layer, so only the mean of many is a prediction. A state's shares are as the DFT code divides it among the atoms, and another division would give other shares.", "zero_of_the_shifts": "The blank only adds HfO₂ to HfO₂, which should shift nothing, yet its vacuum step lies 0.26 ± 0.05 V from that of the stack with no layer, for an unknown cause. So the zero of these shifts is unsure by about that much, and those from the blank were mostly more negative than the measured ones. This layer's mean shift is negative from the blank and positive from the stack with no layer, so the calculation doesn't show which way it moves a threshold.", "threshold_shift_of_all_cells_V": {"mean": -0.203, "standard_error": 0.084, "cells": 128, "mean_from_the_stack_with_no_layer": 0.062}, "r2SCAN": {"vacuum_step_hafnia_less_silica_eV": 1.239, "slab_gap_eV": 0.92, "highest_filled_state_shares": {"Si": 0.0, "O": 0.95, "Hf": 0.05, "Ti": 0.0, "Mg": 0.0}, "lowest_empty_state_shares": {"Si": 0.02, "O": 0.2, "Hf": 0.0, "Ti": 0.78, "Mg": 0.0}, "threshold_shift_V": -3.08, "largest_force_left_eV_per_angstrom": 0.095, "dopants": {"Mg": {"effective_coordination_number": 4.22, "oxygen_bond_angstrom": 1.999, "share_of_its_oxygens_on_Si": 0.27, "share_of_its_oxygens_on_Hf": 0.8}, "Ti": {"effective_coordination_number": 3.53, "oxygen_bond_angstrom": 1.821, "share_of_its_oxygens_on_Si": 0.44, "share_of_its_oxygens_on_Hf": 0.44}}, "Si_O_Si_bridges": 41, "oxygens_on_one_Si": 14, "O_O_bonds": 0}, "structure_from_the_learned_potentials": {"cell_angstrom": [10.5, 10.5, 29.0], "elements": "Si O O O O Si Si O O O Si O Si O O Si Si O Si Si O O O O O O O Si O O Si O O O O O O O Si O Si Si O O Si O Si O O O O Si O O O O Si O O O Si O O Si O O Si O O Si Si Si O O O O Hf O O Hf Hf O O O O O Hf O O O O O Hf O O O Hf O O O O O O Hf O O Hf Hf Hf O O O O O Hf O O Hf Hf Hf O O Hf O O Hf O O O O Hf Hf O O Hf O Hf O Hf Hf O Hf Hf O O O Ti O Mg Mg Ti Mg O O Mg O Ti O O Ti O O O O", "tags": "11111010010010001101010101001101001111001001101010010010000111100101101111211121121112111212112221221111212212122111111222222121212211222212222211111111111111111111", "positions_angstrom": [[9.568, 2.155, 12.634], [6.561, 3.681, 13.276], [3.54, 9.401, 10.243], [0.715, 9.162, 13.437], [10.004, 3.441, 13.532], [1.683, 9.349, 6.11], [9.092, 7.119, 9.663], [3.358, 4.165, 8.706], [4.925, 0.256, 5.868], [9.239, 6.521, 11.149], [9.61, 0.079, 6.295], [5.833, 0.377, 8.335], [6.193, 4.288, 11.85], [0.012, 7.313, 8.987], [5.95, 8.423, 5.538], [5.747, 9.278, 8.605], [7.889, 2.107, 10.218], [2.523, 4.971, 13.513], [7.364, 8.308, 6.383], [7.136, 2.491, 14.218], [2.105, 6.207, 7.954], [10.402, 1.788, 15.582], [8.967, 1.576, 6.117], [0.24, 1.078, 12.684], [4.511, 8.769, 7.659], [5.986, 8.888, 10.184], [7.072, 8.589, 7.966], [4.584, 9.181, 6.065], [9.22, 2.478, 11.073], [2.624, 0.237, 12.189], [1.116, 0.447, 8.415], [5.911, 1.722, 14.855], [8.209, 4.13, 6.807], [3.106, 8.949, 5.387], [8.617, 8.668, 9.88], [3.646, 6.98, 12.199], [7.544, 0.495, 10.65], [7.489, 8.406, 12.095], [8.014, 2.541, 7.039], [8.266, 6.064, 8.707], [8.15, 6.773, 12.314], [0.682, 6.831, 7.582], [0.907, 7.991, 6.504], [8.688, 7.032, 13.772], [7.505, 9.389, 10.771], [1.533, 2.036, 8.4], [1.405, 0.115, 13.277], [8.243, 2.182, 8.611], [2.166, 5.243, 10.8], [2.145, 10.183, 7.422], [6.48, 2.259, 6.631], [2.746, 0.28, 10.607], [10.131, 0.107, 7.852], [10.202, 5.732, 6.926], [4.587, 4.55, 11.722], [7.892, 6.78, 6.213], [8.597, 5.654, 7.157], [3.987, 2.076, 7.44], [8.492, 9.428, 5.975], [6.909, 5.788, 11.87], [3.2, 5.364, 12.142], [3.915, 6.618, 9.592], [6.737, 3.21, 10.684], [5.31, 1.259, 7.072], [0.48, 10.253, 5.416], [3.429, 1.646, 9.99], [3.064, 2.584, 8.638], [1.274, 0.025, 9.952], [6.034, 7.405, 14.923], [2.675, 5.5, 9.273], [4.91, 7.467, 16.094], [9.791, 3.258, 15.168], [3.486, 0.245, 19.842], [8.182, 1.586, 13.317], [1.86, 9.295, 21.799], [8.834, 8.209, 17.994], [1.971, 1.79, 16.279], [3.751, 0.94, 16.598], [8.858, 9.295, 21.798], [3.506, 9.628, 17.989], [1.885, 6.921, 19.412], [3.61, 8.969, 23.612], [3.756, 7.956, 19.382], [1.708, 2.977, 17.993], [8.894, 0.245, 17.893], [1.856, 1.322, 21.598], [10.492, 4.196, 18.314], [0.183, 5.423, 19.904], [3.46, 5.425, 19.927], [5.359, 4.043, 21.798], [7.209, 0.2, 19.985], [8.86, 4.047, 21.801], [5.404, 6.732, 19.391], [8.892, 2.932, 17.968], [3.609, 1.276, 23.552], [0.108, 6.528, 23.562], [3.611, 10.408, 22.081], [0.03, 9.334, 16.108], [7.11, 6.527, 23.557], [1.86, 4.047, 21.796], [0.125, 0.158, 19.924], [8.144, 3.205, 15.333], [3.705, 2.752, 19.442], [5.501, 1.342, 19.41], [0.112, 3.717, 23.611], [7.05, 5.364, 19.942], [5.359, 7.822, 23.188], [0.108, 10.41, 22.082], [7.159, 3.998, 18.407], [7.108, 3.717, 23.613], [0.071, 2.723, 19.814], [0.108, 8.97, 23.611], [8.857, 1.323, 21.601], [5.155, 4.897, 18.115], [2.13, 5.394, 15.497], [7.165, 2.699, 19.9], [1.634, 0.413, 17.837], [8.867, 1.512, 19.49], [8.781, 6.849, 19.467], [8.858, 7.823, 23.188], [8.86, 6.574, 21.604], [3.611, 6.527, 23.56], [5.359, 2.571, 23.187], [5.357, 1.322, 21.601], [0.109, 1.277, 23.554], [1.798, 1.597, 19.546], [7.107, 8.968, 23.612], [1.912, 5.487, 17.83], [5.357, 6.57, 21.604], [7.006, 7.855, 19.771], [8.859, 2.572, 23.187], [1.858, 7.824, 23.191], [8.784, 5.395, 18.044], [3.809, 6.308, 15.846], [0.11, 5.162, 22.088], [5.36, 9.293, 21.796], [3.61, 5.16, 22.086], [7.11, 1.276, 23.558], [0.004, 9.318, 18.251], [7.11, 5.159, 22.086], [1.858, 6.574, 21.607], [1.859, 2.572, 23.183], [7.11, 10.41, 22.084], [3.609, 3.718, 23.611], [5.45, 10.199, 18.231], [4.106, 8.897, 16.089], [4.272, 7.853, 10.791], [8.304, 9.508, 14.841], [7.205, 9.314, 18.45], [4.856, 2.525, 16.226], [3.449, 4.275, 18.459], [4.331, 0.005, 14.891], [0.106, 7.907, 19.758], [5.714, 7.42, 17.497], [9.164, 0.306, 15.982], [2.236, 0.618, 14.567], [6.916, 8.724, 14.04], [5.955, 2.469, 17.751], [1.809, 8.354, 17.952], [10.242, 8.235, 14.727], [0.81, 6.87, 15.118], [5.609, 9.768, 13.597], [3.129, 3.518, 16.018], [0.222, 4.277, 16.01]]}, "structure_after_r2SCAN": {"cell_angstrom": [10.5, 10.5, 29.0], "elements": "Si O O O O Si Si O O O Si O Si O O Si Si O Si Si O O O O O O O Si O O Si O O O O O O O Si O Si Si O O Si O Si O O O O Si O O O O Si O O O Si O O Si O O Si O O Si Si Si O O O O Hf O O Hf Hf O O O O O Hf O O O O O Hf O O O Hf O O O O O O Hf O O Hf Hf Hf O O O O O Hf O O Hf Hf Hf O O Hf O O Hf O O O O Hf Hf O O Hf O Hf O Hf Hf O Hf Hf O O O Ti O Mg Mg Ti Mg O O Mg O Ti O O Ti O O O O", "tags": "11111010010010001101010101001101001111001001101010010010000111100101101111211121121112111212112221221111212212122111111222222121212211222212222211111111111111111111", "positions_angstrom": [[9.419, 2.045, 12.66], [6.447, 3.602, 13.251], [3.542, 9.393, 10.283], [0.563, 9.024, 13.393], [9.836, 3.313, 13.582], [1.683, 9.349, 6.11], [9.094, 7.104, 9.682], [3.358, 4.165, 8.706], [4.925, 0.256, 5.868], [9.195, 6.475, 11.156], [9.61, 0.079, 6.295], [5.833, 0.377, 8.335], [6.097, 4.22, 11.83], [0.012, 7.313, 8.987], [5.95, 8.423, 5.538], [5.747, 9.278, 8.605], [7.834, 2.072, 10.216], [2.387, 4.88, 13.481], [7.364, 8.308, 6.383], [6.957, 2.369, 14.186], [2.105, 6.207, 7.954], [10.214, 1.629, 15.596], [8.967, 1.576, 6.117], [0.072, 0.948, 12.68], [4.511, 8.769, 7.659], [5.966, 8.857, 10.167], [7.072, 8.589, 7.966], [4.584, 9.181, 6.065], [9.14, 2.444, 11.095], [2.482, 0.188, 12.2], [1.116, 0.447, 8.415], [5.7, 1.614, 14.782], [8.209, 4.13, 6.807], [3.106, 8.949, 5.387], [8.607, 8.645, 9.9], [3.544, 6.929, 12.204], [7.503, 0.45, 10.617], [7.427, 8.33, 12.079], [8.014, 2.541, 7.039], [8.266, 6.064, 8.707], [8.067, 6.692, 12.296], [0.682, 6.831, 7.582], [0.907, 7.991, 6.504], [8.538, 6.918, 13.774], [7.475, 9.346, 10.786], [1.533, 2.036, 8.4], [1.241, -0.013, 13.274], [8.243, 2.182, 8.611], [2.103, 5.222, 10.764], [2.145, 10.183, 7.422], [6.48, 2.259, 6.631], [2.709, 0.258, 10.636], [10.131, 0.107, 7.852], [10.202, 5.732, 6.926], [4.495, 4.51, 11.696], [7.892, 6.78, 6.213], [8.597, 5.654, 7.157], [3.987, 2.076, 7.44], [8.492, 9.428, 5.975], [6.831, 5.715, 11.821], [3.097, 5.304, 12.146], [3.903, 6.629, 9.623], [6.65, 3.154, 10.649], [5.31, 1.259, 7.072], [0.48, 10.253, 5.416], [3.396, 1.623, 9.995], [3.064, 2.584, 8.638], [1.262, -0.016, 9.93], [5.889, 7.256, 14.941], [2.675, 5.5, 9.273], [4.736, 7.31, 16.095], [9.602, 3.1, 15.217], [3.3, 0.061, 19.842], [7.996, 1.479, 13.259], [1.672, 9.116, 21.822], [8.662, 8.023, 18.008], [1.794, 1.602, 16.311], [3.586, 0.797, 16.59], [8.67, 9.116, 21.821], [3.327, 9.427, 18.034], [1.685, 6.738, 19.443], [3.422, 8.79, 23.635], [3.563, 7.776, 19.411], [1.558, 2.807, 18.011], [8.723, 0.063, 17.922], [1.668, 1.143, 21.621], [10.305, 4.011, 18.338], [0.028, 5.251, 19.901], [3.268, 5.248, 19.957], [5.171, 3.864, 21.821], [7.026, 0.024, 19.994], [8.672, 3.868, 21.824], [5.223, 6.555, 19.428], [8.701, 2.745, 17.979], [3.421, 1.097, 23.575], [-0.08, 6.349, 23.586], [3.423, 10.228, 22.104], [-0.142, 9.179, 16.105], [6.922, 6.348, 23.58], [1.672, 3.867, 21.82], [-0.052, -0.014, 19.938], [7.951, 3.031, 15.336], [3.534, 2.559, 19.482], [5.314, 1.155, 19.431], [-0.076, 3.538, 23.634], [6.847, 5.189, 19.952], [5.171, 7.643, 23.211], [-0.08, 10.23, 22.106], [6.971, 3.807, 18.436], [6.92, 3.538, 23.636], [-0.109, 2.551, 19.821], [-0.08, 8.791, 23.634], [8.669, 1.144, 21.624], [4.949, 4.705, 18.116], [1.975, 5.219, 15.543], [6.97, 2.522, 19.918], [1.463, 0.229, 17.85], [8.68, 1.335, 19.521], [8.589, 6.67, 19.494], [8.67, 7.644, 23.212], [8.672, 6.395, 21.627], [3.423, 6.347, 23.583], [5.171, 2.392, 23.21], [5.169, 1.143, 21.625], [-0.079, 1.097, 23.577], [1.611, 1.412, 19.574], [6.919, 8.789, 23.635], [1.762, 5.317, 17.808], [5.169, 6.391, 21.627], [6.813, 7.683, 19.778], [8.671, 2.392, 23.21], [1.67, 7.645, 23.215], [8.596, 5.209, 18.085], [3.647, 6.149, 15.802], [-0.078, 4.982, 22.112], [5.172, 9.114, 21.819], [3.422, 4.981, 22.11], [6.922, 1.096, 23.582], [-0.174, 9.133, 18.292], [6.922, 4.98, 22.109], [1.67, 6.395, 21.63], [1.671, 2.392, 23.207], [6.922, 10.23, 22.108], [3.421, 3.538, 23.635], [5.264, 10.012, 18.244], [3.938, 8.74, 16.082], [4.244, 7.838, 10.871], [8.089, 9.405, 14.854], [7.036, 9.151, 18.482], [4.672, 2.392, 16.223], [3.267, 4.092, 18.522], [4.177, -0.154, 14.899], [-0.082, 7.738, 19.792], [5.49, 7.232, 17.514], [8.987, 0.146, 16.029], [2.047, 0.453, 14.581], [6.759, 8.568, 14.042], [5.773, 2.273, 17.754], [1.62, 8.163, 17.97], [10.118, 8.088, 14.731], [0.659, 6.717, 15.102], [5.414, 9.561, 13.528], [2.898, 3.336, 15.929], [0.005, 4.138, 16.05]]}, "run_times": ["melt and quench of 2 cells with the learned potential PET-MAD, 64 runs (164 atoms): 3,174 to 5,339 s each on 4 vCPUs (AMD EPYC, Intel Xeon).", "r²SCAN relaxation, 128 runs (164 atoms): 105 to 850 s each on 16 vCPUs (AMD EPYC, Intel Xeon).", "HSE06 single point, 4 runs (164 atoms): 424 to 1,184 s each on 16 vCPUs (AMD EPYC, Intel Xeon)."]}